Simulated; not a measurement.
{"formula": "Sr3CaSn4O12", "space_group": "Pm", "property": "band gap under pressure", "method": {"name": "r²SCAN, from cells of slightly less and more volume with the shape and atoms relaxed, at 0 K", "program": "dft", "known_error": "In our tests of r²SCAN on nine mostly stiff crystals without moments, the gap's dE/d ln V was on average 1.0 eV from the measured one and its dE/dP 7 meV per GPa, though a soft crystal's error per GPa can be many times that."}, "notes": ["The slopes leave out spin–orbit coupling, which can change them.", "The remaining notes are on the crystal's structure and ground state.", "The gap in r²SCAN is typically 20 to 30% too narrow, by our tests."], "values": {"gap_slope_with_pressure_meV_per_GPa": 65.1, "gap_slope_with_log_volume_eV": -10.6, "least_direct_gap_slope_with_log_volume_eV": -10.7, "hydrostatic_bulk_modulus_GPa": 163}, "structure": {"cell": {"a": 5.672, "b": 8.047, "c": 5.721, "beta": 89.93}, "sites": [["Sr", "1a", 0, 0, 0], ["Sr", "1a", 0.4836, 0, 0.4932], ["Sr", "1b", 0.4975, 0.5, 0.5594], ["Ca", "1b", 0.9841, 0.5, 0.0738], ["Sn", "2c", 0.4922, 0.2523, 0.0279], ["Sn", "2c", 0.993, 0.2517, 0.5307], ["O", "1a", 0.5627, 0, 0.0372], ["O", "1a", 0.9206, 0, 0.5507], ["O", "1b", 0.0632, 0.5, 0.4916], ["O", "1b", 0.4007, 0.5, 0.0158], ["O", "2c", 0.2069, 0.2113, 0.244], ["O", "2c", 0.2836, 0.2151, 0.7393], ["O", "2c", 0.708, 0.288, 0.3127], ["O", "2c", 0.787, 0.299, 0.8224]], "relaxed_in": "r²SCAN", "starting_structure": "a calculated one from the Materials Project"}, "ground_state": {"method": "r²SCAN", "program": "dft", "energy_above_hull_meV_per_atom": 8, "band_gap_eV": 2.76, "band_gap_with_spin_orbit_eV": 2.77, "magnetic_order": "none"}, "notes_on_the_results": {"notes": ["With 2% less and more volume (steps of 0.02 in ln V), and the shape and atoms relaxed, the pressure changes by +3.40 and −3.10 GPa, which is a bulk modulus of 163 GPa. Each 1% of volume changes a by 0.32%, b by 0.34% and c by 0.34%, and the angles too.", "The r²SCAN gap changes by +215 meV when squeezed and by −208 meV when stretched, so dE/d ln V is −10.59 eV and dE/dP is 65.1 meV per GPa.", "The least direct gap changes by +217 meV when squeezed and by −211 meV when stretched, so its dE/d ln V is −10.70 eV and its dE/dP is 65.8 meV per GPa."]}, "run_times": {"this_property": ["r²SCAN relaxation in a fixed cell, 7 runs (20 atoms, 150 k-points): from 22 s (3 steps) to 44 s (4 steps) on 16 vCPUs (AMD EPYC), summing to 3.4 min.", "r²SCAN single point with band energies, 3 runs (20 atoms, 36 k-points, bands at 60 k-points): 13 to 16 s each on 16 vCPUs (AMD EPYC), summing to 43 s.", "Together these used 66 vCPU-minutes."]}}